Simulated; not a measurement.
{"formula": "FeGe4P4", "space_group": "P1", "property": "band gap", "method": {"name": "HSE06, without phonons or spin–orbit coupling, but for the values that name the coupling", "program": "dft", "known_error": "In our tests on eight compounds of Cr, Fe, Co or Ni without moments, HSE06's gap was always wider than the measured one, by 0.5 to 2.3 eV, about as much as it lay above plain r²SCAN's."}, "notes": ["If this gap lies between the filled and the empty d levels of Fe, HSE06 may overstate it, since in pyrite it sets such levels over 1 eV farther apart than GW does (Zhang and Jiang, 2021, Front. Chem. 9, 747972).", "Coordinates of k are in the reciprocal axes of the conventional cell.", "The remaining notes are on the crystal's structure and ground state.", "r²SCAN puts the magnetic metals Cr, Fe and Co too low in energy beside many of their compounds, so one that has been made can seem unstable, most of all where that element is among its competing phases."], "values": {"band_gap_eV": 1.69, "gap_type": "indirect", "valence_top_at": "zone-boundary point k = (0.5, 0, 0.5)", "conduction_bottom_at": "zone-boundary point k = (0, 0, 0.5)", "least_direct_gap_eV": 1.87, "least_direct_gap_at": "zone-boundary point k = (0, 0, 0.5)", "band_gap_with_spin_orbit_eV": 1.68}, "structure": {"cell": {"a": 5.015, "b": 5.696, "c": 6.232, "alpha": 85.43, "beta": 68.57, "gamma": 70.45}, "sites": [["Fe", "1a", 0, 0, 0], ["Ge", "1a", 0.2385, 0.3273, 0.4275], ["Ge", "1a", 0.3456, 0.5839, 0.8851], ["Ge", "1a", 0.6757, 0.7654, 0.2153], ["Ge", "1a", 0.8419, 0.963, 0.6921], ["P", "1a", 0.1503, 1.0018, 0.3008], ["P", "1a", 0.3185, 0.2039, 0.7722], ["P", "1a", 0.6429, 0.3807, 0.1135], ["P", "1a", 0.761, 0.6288, 0.5624]], "relaxed_in": "r²SCAN", "starting_structure": "a calculated one from the Alexandria database"}, "ground_state": {"method": "r²SCAN", "program": "dft", "energy_above_hull_meV_per_atom": 72, "band_gap_eV": 1.09, "magnetic_order": "none"}, "notes_on_the_results": {"notes": ["The gap with spin–orbit coupling is HSE06's, less the 0.01 eV that the coupling takes from the gap in r²SCAN on this structure."]}, "run_times": {"this_property": ["HSE06 single point with band energies (9 atoms, 120 k-points, bands at 7 k-points): 39 s on 16 vCPUs (AMD EPYC).", "r²SCAN+SOC single point with band energies (9 atoms, 75 k-points, with a search for the band edges over many further k-points): 30 s on 16 vCPUs (AMD EPYC).", "Together these used 18 vCPU-minutes.", "Of these, the runs added for a study of the band edges with spin–orbit coupling (methods run: r²SCAN+SOC) used 8.0 vCPU-minutes.", "A calculation may also rest on runs that weren't added for it."]}}